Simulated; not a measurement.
{"title": "Diffusion of Mg through ScAl, by Al vacancies", "series": ["Guests in ScAl, on the Al site", "Mg in intermetallic compounds, on a host atom's site"], "method": "Plane-wave PAW DFT in our DFT code, in a neutral periodic cell of the ideal crystal, of fixed size, at 0 K, with no zero-point energy or spin–orbit coupling. The learned potential PET-OMat-S 1.0 proposed starting structures, and gives none of the values. r²SCAN relaxed them with quicker settings: a 2×2×2 k-mesh, a smearing of 0.2 eV, coarser grids, larger cores for a host's late metals, and plane waves that fade out around 390 eV. r²SCAN's energies are single points at those structures, on a 5×5×5 mesh (interpolated from a coarser one) with that cutoff at 390 eV and a search for lower electronic and magnetic states, and are extrapolated from a smearing of 0.1 eV to none. PBEsol, RPBE and optB86b-vdW gave single points on the coarse mesh, with spin only where r²SCAN has moments and with those structures stretched to each one's own lattice, and take r²SCAN's correction for the mesh.", "search": "The potential found 14 forms and tried 50 paths between them. r²SCAN then made 13 relaxations, screened the saddles that could matter by single points, and made 3 climbing-image elastic bands, from bent starts. No saddle's vibrations were calculated. The search allows one vacancy, within 6.1 Å of the guest, and at most one host atom on a wrong site, so it leaves out clusters of vacancies. This is diffusion through the perfect lattice, while in a real film grain boundaries are often much faster.", "definitions": "The migration barrier is the highest saddle of the lowest path found on which the guest can travel without end, over the defect's lowest form. The pair has to travel as a whole, so the vacancy must also get round the guest, or leave it and come back. A binding energy is positive where the two attract. The activation energies are the highest saddle over the lone guest on its site, with and without the cost of making the vacancy, and hold at low temperature while few guests are paired. But where a vacancy costs less than the binding energy, most guests on these sites are paired in equilibrium, so the one with equilibrium vacancies counts from the pair, and equals the migration barrier. Clusters aren't allowed for. A guest that prefers another sort of site has to pay that difference too. A removed host atom goes to a reservoir at either of two limits. Each is where the host meets that pure element (hexagonal close-packed Sc; face-centred cubic Al) or, if that comes first, where the other element's vacancies cost nothing. Each method has its own limits, which are named as in r²SCAN. These are outer bounds, which ignore antisites, the host's other compounds and any that the guest would form. A relaxation volume is by how much the defect would swell a free crystal, and directions are on the conventional cell's three axes.", "known_errors": "Against measurements, the main method's activation energies with equilibrium vacancies, taken at a pure element's chemical potential or midway between the two and not at these records' narrower limits, were 51% off on average (2.25 eV, and at worst 101% too high, for Mo in MoSi₂) for 10 cases in TiC, ZrC, NbC, NiAl, MoSi₂, TiSi₂, CoSi₂ and TiN, and 9 were too high. That misses our mark for the values. The other functionals erred alike. The cell's size and the search's limits explain a part. The rest, which wasn't tested, is probably that real samples are off stoichiometry, and diffuse by clusters of defects or along boundaries. So diffusion in a real film may be many decades faster. The barrier wasn't checked apart from the other terms. In tests, a final mesh 1.6 times as dense moved 9 barriers by 0.01 eV on average (0.4% of their size, and 0.03 eV at most), and 21 vacancies' formation energies by 0.03 eV on average (1.4% of their size, and 0.13 eV at most). Cells of twice the size moved 14 barriers by 0.09 eV on average (3.0% of their size, and 0.39 eV at most), and 12 vacancies' formation energies by 0.07 eV on average (2.3% of their size, and 0.29 eV at most). VASP in our DFT code's place moved 7 barriers by 0.01 eV on average (0.3% of their size, and 0.02 eV at most), and 4 vacancies' formation energies by 0.01 eV on average (0.3% of their size, and 0.02 eV at most). The search can miss a lower path or form. Of 53 routes that a test searched again, twice as hard and with other potentials, 4 ended with a saddle or a resting form over 0.1 eV lower, and 2 with one that much higher, by up to 23% of the barrier. Binding energies are less sure in proportion. The denser mesh moved 7 of them by 0.03 eV on average (9% of their size, and 0.06 eV at most), and the larger cells moved 10 by 0.04 eV (10%, and 0.14 eV at most).", "doubts": ["Some of these results are doubtful; see the notes after them."], "host": {"name": "ScAl", "structure": "CsCl type", "space_group": "Pm-3m (221)", "r²SCAN lattice constants, Å": [3.371, 3.371, 3.371], "r²SCAN bulk modulus, GPa": 81, "supercell": "108 sites, at least 14.3 Å from their images", "formation energy, eV per atom": {"r²SCAN": -0.49, "PBEsol": -0.47, "RPBE": -0.43, "optB86b-vdW": -0.48}, "r²SCAN mean Bader charges, e": {"Sc": 1.28, "Al": -1.28}, "r²SCAN chemical potentials, in eV from the pure elements'": {"Sc-rich": {"Sc": 0.0, "Al": -0.98}, "Al-rich": {"Sc": -0.98, "Al": 0.0}}}, "values": {"migration barrier, eV": {"r²SCAN": 2.9, "PBEsol": 2.72, "RPBE": 2.55, "optB86b-vdW": 2.62}, "vacancy's formation energy, eV": {"against pure Al": {"r²SCAN": 1.44, "PBEsol": 1.51, "RPBE": 1.24, "optB86b-vdW": 1.44}, "Sc-rich": {"r²SCAN": 0.45, "PBEsol": 0.58, "RPBE": 0.38, "optB86b-vdW": 0.49}, "Al-rich": {"r²SCAN": 1.44, "PBEsol": 1.51, "RPBE": 1.24, "optB86b-vdW": 1.44}}, "activation energy with equilibrium vacancies, eV": {"Sc-rich": {"r²SCAN": 3.36, "PBEsol": 3.31, "RPBE": 2.91, "optB86b-vdW": 3.12}, "Al-rich": {"r²SCAN": 4.35, "PBEsol": 4.24, "RPBE": 3.78, "optB86b-vdW": 4.07}}, "binding energy of the lowest pair, eV": {"r²SCAN": -0.01, "PBEsol": 0.0, "RPBE": 0.01, "optB86b-vdW": 0.0}, "activation energy at a fixed concentration of vacancies, eV": {"r²SCAN": 2.91, "PBEsol": 2.73, "RPBE": 2.54, "optB86b-vdW": 2.62}, "r²SCAN binding energy of a pair 5.84 Å apart, eV": -0.01, "the path's highest hop that moves the guest": {"in which": "the guest moves 3.5 Å", "its top over the lowest pair, eV": {"r²SCAN": 2.45, "PBEsol": 2.25, "RPBE": 2.18, "optB86b-vdW": 2.22}}, "directions": "That barrier is for travel in all three dimensions.", "agreement": "r²SCAN, PBEsol, RPBE and optB86b-vdW put the migration barrier from 2.55 to 2.90 eV, a spread of 12% of r²SCAN's value."}, "rates": {"about": "Each is log₁₀ of a rate in s⁻¹, as ν exp(−E/kT) with that functional's energy. ν is 6.6 THz, the frequency in a sine-shaped well of the limiting hop's r²SCAN height, length and mass. That leaves out the entropy and the number of equivalent hops, which can add two or more decades, and an error of 0.1 eV is 0.75 decades at 400 °C.", "one pair's passages over the highest saddle": {"100 °C": {"r²SCAN": -26.4, "PBEsol": -23.9, "RPBE": -21.6, "optB86b-vdW": -22.6}, "400 °C": {"r²SCAN": -8.9, "PBEsol": -7.6, "RPBE": -6.2, "optB86b-vdW": -6.8}, "800 °C": {"r²SCAN": -0.8, "PBEsol": 0.0, "RPBE": 0.9, "optB86b-vdW": 0.5}}}, "the lowest form, in r²SCAN": {"form": "The guest is on a site of Al, 0.05 Å from its centre. Empty site: Al (5.8 Å from the guest).", "guest's nearest atoms' distances, Å": {"Sc": [2.94, 2.94, 2.94, 2.98, 2.98, 2.98, 3.01, 3.05], "Al": [3.29, 3.29, 3.3, 3.36, 3.36, 3.36]}, "guest's Bader charge, e": 1.34, "guest's Bader volume, Å³": 7.4, "guest's moment, μB": 0.0, "relaxation volume, Å³": 3.2, "atoms around the guest (x y z from it, Å)": "Sc -1.74 -1.68 1.68; Sc 1.68 -1.68 -1.74; Sc 1.68 1.74 1.68; Sc -1.74 -1.68 -1.74; Sc -1.74 1.74 1.68; Sc 1.69 1.74 -1.74; Sc -1.74 1.74 -1.74; Sc 1.77 -1.76 1.76; Al -0.01 -3.29 -0.01; Al -0.01 0.01 3.29; Al 3.30 0.01 -0.01; Al -3.36 0.03 -0.03; Al -0.02 0.02 -3.36; Al -0.02 3.36 -0.02"}, "the highest saddle, in r²SCAN": {"on a hop in which": "an atom of Al moves 3.39 Å", "that atom's nearest atoms' distances, Å": {"Sc": [2.64, 2.64, 2.67, 2.67]}, "guest's nearest atoms' distances, Å": {"Sc": [2.94, 2.94, 2.98, 2.98, 2.99, 2.99, 2.99, 2.99], "Al": [3.15, 3.25, 3.37, 3.41, 3.41, 3.71]}, "guest's Bader charge, e": 1.06, "guest's Bader volume, Å³": 9.8, "guest's moment, μB": 0.0, "relaxation volume, Å³": 15.0, "atoms around the guest (x y z from it, Å)": "Sc 1.62 1.79 -1.68; Sc 1.62 -1.79 -1.68; Sc -1.63 1.65 1.87; Sc -1.63 -1.65 1.87; Sc -1.84 1.65 -1.67; Sc -1.84 -1.66 -1.67; Sc 1.63 -1.96 1.55; Sc 1.63 1.96 1.55; Al 3.15 0.00 0.01; Al -0.05 0.00 -3.25; Al -3.36 0.00 0.19; Al -0.23 3.40 -0.02; Al -0.23 -3.40 -0.02"}, "path": {"about": "Energies here are r²SCAN's with the quicker settings, over form A, which is the lowest with the final ones. These hops can be repeated without end, and each round advances the guest by 1.95 Å along [1 -1 -1] on average.", "forms": {"A": {"energy, eV": 0.0, "form": "The guest is on a site of Al, 0.05 Å from its centre. Empty site: Al (5.8 Å from the guest)."}, "B": {"energy, eV": 0.04, "form": "The guest is on a site of Al, 0.02 Å from its centre. Empty site: Al (4.7 Å from the guest)."}, "C": {"energy, eV": 0.34, "form": "The guest is on a site of Al, 0.07 Å from its centre. Empty site: Al (3.4 Å from the guest)."}}, "hops": [{"from": "A", "to": "B", "in which": "an atom of Al moves 3.39 Å", "top, eV": 2.75}, {"from": "B", "to": "C", "in which": "an atom of Al moves 3.39 Å", "top, eV": 2.87}, {"from": "C", "to": "C", "in which": "the guest moves 3.5 Å", "top, eV": 2.42}, {"from": "C", "to": "B", "in which": "an atom of Al moves 3.39 Å", "top, eV": 2.87}, {"from": "B", "to": "A", "in which": "an atom of Al moves 3.39 Å", "top, eV": 2.75}]}, "notes_on_the_results": {"doubts": ["With the highest saddle the whole cell distorts (its far half by 0.10 Å), so that energy may depend much on the cell's size.", "A host atom's hop limits the path, and atoms can take wrong sites well under its top. Cycles with two host atoms on wrong sites weren't tried, so the barrier is an upper bound."]}, "run_times": ["r²SCAN relaxation of the perfect supercell, in our DFT code (108 atoms): 83 s on 16 vCPUs (AMD EPYC).", "r²SCAN single points at the full cutoff, on the fine mesh with a search for lower electronic states, and on the coarse mesh, in our DFT code, 8 runs (107 to 108 atoms): 26 to 43 s each on one H100.", "single points in PBEsol, RPBE, optB86b-vdW, in our DFT code, 4 runs (107 to 108 atoms): 10 to 30 s each on one H100.", "relaxations of a reference crystal or molecule in each functional, in our DFT code, 8 runs (1 to 2 atoms): 5 to 22 s each on 8 vCPUs (AMD EPYC, Intel Xeon).", "a search for forms and paths with the learned potential PET-OMat-S 1.0, which only proposes structures (107 atoms): 356 s on 8 vCPUs (AMD EPYC).", "a stretch of the search for the lowest path, which is many r²SCAN relaxations and elastic bands, in our DFT code (107 atoms): 102 s on one H100.", "a search for single sites' forms with the learned potential PET-OMat-S 1.0, which only proposes structures, 2 runs (107 to 108 atoms): 38 to 127 s each on 4 vCPUs (AMD EPYC, Intel Xeon).", "r²SCAN relaxations of one site, in our DFT code, 2 runs (107 to 108 atoms): 79 to 117 s each on 8 vCPUs (AMD EPYC, AMD EPYC 9755)."]}